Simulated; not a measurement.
{"formula": "La2Rh2Sn3", "space_group": "C2/m", "property": "Bader charges", "method": {"name": "r²SCAN, with Bader's analysis of the density", "program": "our DFT code", "known_error": "In our tests on over 100 crystals, our DFT code's and VASP's mean charges of an element differed by 0.01 e in the median, and by about 0.3 e at most, in perchlorates, where our DFT code's match a calculation with all the electrons."}, "notes": ["Sites are numbered by element in the order of the structure's list, and are given only where an element's atoms differ by 0.05 e or more.", "A Bader charge is not an oxidation state: in a salt it's usually smaller, and in an alloy it also counts how the atoms share the space.", "Our own script averages the atoms' charges, and gives any maximum of the density on a bond between two like atoms of a non-metal or metalloid to those atoms.", "Electrons between the atoms, as in an electride, count as an atom's unless the density has a maximum there.", "The values leave out spin–orbit coupling."], "values": {"mean_charges_e": {"La": 1.39, "Rh": -1.11, "Sn": -0.19}, "charges_of_unlike_sites_e": {"Sn1": -0.31, "Sn2": -0.13}, "mean_basin_volumes_Å3": {"La": 23.0, "Rh": 22.6, "Sn": 24.4}}, "structure": {"cell": {"a": 10.875, "b": 4.46, "c": 7.485, "beta": 115}, "sites": [["La", "4i", 0.354, 0, 0.2105], ["Rh", "4i", 0.3637, 0, 0.7819], ["Sn", "2a", 0, 0, 0], ["Sn", "4i", 0.1302, 0, 0.4465]], "relaxed_in": "r²SCAN", "starting_structure": "a calculated one from the Alexandria database"}, "ground_state": {"method": "r²SCAN", "program": "our DFT code", "energy_above_hull_meV_per_atom": 105, "magnetic_order": "none"}, "run_times": {"this_property": ["Our DFT code, r²SCAN single point with Bader charges (7 atoms, 525 k-points): 33 s on 4 vCPUs (AMD EPYC)."]}}